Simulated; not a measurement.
{"film": "amorphous SiBCN with 8% H", "guest": "Re", "method": "Plane-wave PAW DFT in our DFT code, at Γ, in fixed periodic cells with one added atom of the guest. Many starts were proposed by a learned potential, and r²SCAN found every structure here, with a cutoff of 330 eV, coarse grids and a held total spin. Energies are single points at those structures, with a free spin and the program's search for lower electronic states, in r²SCAN, r²SCAN+rVV10 and PBEsol at 570 eV, and in HSE06 and DD-PBE0 at 510 eV. (The cutoffs are smooth, and the program's warnings quote their upper ends, 10% higher.) Another method may prefer another site, spin or path than r²SCAN's. DD-PBE0 is PBE0 with 1/ε∞ of exact exchange, here 0.27. A full shell with a wide gap was tested for a magnetic state only in r²SCAN. There is no spin–orbit coupling, and no thermal or zero-point term. A cell's highest filled and lowest empty Kohn–Sham levels are given where they lie at the guest, shifted for its images, which can put them outside the gap.", "cells": "The film is modelled by 5 periodic cells, with no surface, which were chosen from 12 for a low energy and a wide gap. Each was built from chosen groups, with no dangling bond, by Wooten, Winer and Weaire's bond switching on our own rough springs, at a chosen 2.3 g/cm³, so its chemistry is assumed, and a deposited film has more defects. The learned potential PET-MAD-S 1.6 then relaxed each, with or without a brief anneal, and kept whichever of 20 or more local disturbances lowered it, and r²SCAN+rVV10 relaxed it to zero stress. This record uses 3 of them. Once relaxed, the first has a threefold Si, a twofold B and two threefold C, and the second a twofold N.", "check_against_measurements": "We found no measured energy of solution or charge level to check these against. Ten ions' bonds in silica, two silicate glasses and As₂Se₃ were a mean of 3.7% from those in X-ray absorption, and mostly too long, which missed our mark of 3%. The measured ions have compensating charges nearby, which these lack, and six are in a glass of another composition.", "known_errors": "Cells scatter by a median 0.14 eV, and in 10 trials another seed's first search moved the stablest energy by a mean of 0.15 eV (each about 6% of a typical one), and at worst by 0.65 eV. In cells four times as large, 9 energies at charge +1 moved by a mean of 0.02 eV (about 1%), 16 at +2 by 0.10 eV (2%), and 10 at higher charges by 0.25 eV (5%), and at worst by 0.53 eV. About a tenth of charged sites have a potential that is centred away from the guest, and can be further off. VASP's r²SCAN, at the same structures, differed from 21 energies of solution by a mean of 0.04 eV (1.5%). A search twice as hard found a site over 0.1 eV lower for 16 of 81 charges, and ended that much higher for 3. Real films have rarer and deeper sites, and other defects, than a few small cells do, and their density may differ.", "film_alone": {"atoms_in_a_cell": {"Si": 28, "B": 24, "N": 54, "C": 8, "H": 10}, "density_g_per_cm3": 2.4, "r²SCAN_permittivity_at_Γ_as_a_median_of_three_cells": {"static": 6.78, "optical": 3.76}, "gap_at_Γ_eV": {"r²SCAN": 2.57, "r²SCAN+rVV10": 2.55, "PBEsol": 2.1, "HSE06": 3.32, "DD-PBE0": 4.23}, "flaws_summed_over_these_cells": {"Si with 3 bonds": 1, "Si with 5 bonds": 1, "B with 2 bonds": 1, "N with 4 bonds": 4, "C with 3 bonds": 2, "N with 2 bonds": 1, "B with 4 bonds": 2}}, "definitions": "An energy of solution is that of moving one atom from its own crystal (hcp Re, relaxed in each semilocal method on a dense mesh), or from the vacuum, to the lowest site found in a cell. Any electrons go to or from the middle of that method's gap. A real contact sets another Fermi level, and each eV higher adds the charge × 1 eV, so a negative energy needn't mean that the metal dissolves. A charge is the whole cell's, and needn't be the guest's oxidation state. Its images are corrected by Kumagai and Oba's scheme. Charges from 0 to +4 were tried. A learned potential relaxed over 100 starts in a cell, in its voids and its bonds, and at each charge r²SCAN relaxed the lowest few and some others. In cell 1 r²SCAN also started from low sites found there for Mo. The guest replaces no atom, so a slow reaction with the film could end lower. A charge has values only if r²SCAN leaves no loose electron, hole or spin in the film in at least half of the cells, though the film's own bonds may take up or give a pair of electrons. A level under 0 or over the gap lies in a band. Two of the film's atoms count as bonded up to 0.33 Å over their covalent radii's sum, unless both are Si, Ge, B or P and they share two or more N, O or C neighbours. A bond is listed as broken or made only if their distance also changes by over 0.5 Å, and a metal's contacts with metals, Si or Ge aren't listed.", "stablest_charge_at_mid-gap": {"r²SCAN": "0", "r²SCAN+rVV10": "0", "PBEsol": "+1", "HSE06": "+1", "DD-PBE0": "+1"}, "its_mean_energy_of_solution_eV": {"from_its_crystal": {"r²SCAN": 1.61, "r²SCAN+rVV10": 1.59}, "from_the_free_atom": {"r²SCAN": -5.9, "r²SCAN+rVV10": -6.37, "PBEsol": -7.11}}, "references'_moments_μB": {"the_free_atom": 5.0}, "mean_charge_levels_over_the_valence_edge_eV": {"r²SCAN": {"+3/+1": -0.08}, "r²SCAN+rVV10": {"+3/+1": -0.08}, "PBEsol": {"+3/+1": -0.16, "+1/0": 1.06}, "HSE06": {"+3/+1": 0.47, "+1/0": 1.73}, "DD-PBE0": {"+3/+1": 0.94, "+1/0": 2.2}}, "methods_agree_on": {"the_stablest_charge": false, "the_sign_from_its_crystal": true, "the_sign_from_the_free_atom": true}, "by_charge": {"0": {"mean_from_its_crystal_eV": {"r²SCAN": 1.61, "r²SCAN+rVV10": 1.59, "PBEsol": 1.68}, "mean_from_the_free_atom_eV": {"r²SCAN": -5.9, "r²SCAN+rVV10": -6.37, "PBEsol": -7.11, "HSE06": -5.32, "DD-PBE0": -5.26}, "r²SCAN_lowest_sites": {"cell 1": {"from_its_crystal_eV": 0.11, "film's_bonds_changed": {"broken": {"Si–N": 4, "B–C": 1}, "made": {"Si–C": 1, "Si–N": 2, "B–N": 1}}, "neighbours_Å": "N 2.11, N 2.14, N 2.16, Si 2.30, N 2.31, Si 2.37, N 2.43", "guest's_Bader_charge_e": 0.73, "cell's_moment_μB": 1.0, "guest's_Hirshfeld_moment_μB": 0.72, "highest_filled_level": {"over_the_film's_valence_edge_eV": 1.45, "share_on_the_guest": 0.51}}, "cell 2": {"from_its_crystal_eV": 1.87, "film's_bonds_changed": {"broken": {"Si–N": 2, "B–C": 1, "B–N": 2}, "made": {"Si–N": 1, "B–N": 3}}, "neighbours_Å": "B 2.03, N 2.06, N 2.17, N 2.21, N 2.43, Si 2.54", "guest's_Bader_charge_e": 0.79, "cell's_moment_μB": 1.0, "guest's_Hirshfeld_moment_μB": 0.72, "lowest_empty_level": {"over_the_film's_valence_edge_eV": 1.81, "share_on_the_guest": 0.5}, "atoms_within_3.6_Å_of_the_guest_xyz": "B -0.02 2.03 0.06; N 0.04 1.60 -1.31; N -0.02 0.00 2.16; N -0.89 -1.95 0.54; N 0.40 -0.89 -2.23; Si 2.30 1.05 0.29; B 1.43 -0.01 2.29; Si 1.03 0.79 -2.44; H -1.73 1.61 -1.59; H -0.49 -1.07 -2.68; Si 0.24 -1.93 2.31; B -0.24 -3.02 -0.27; N 1.22 -2.80 -0.41; N 2.57 0.61 -1.68; N 0.09 3.23 0.81; B 3.06 -0.68 -1.20; N 1.88 -1.33 2.46; N 2.30 1.16 2.20; C 3.39 -0.48 0.27; Si 1.49 -2.35 -2.06; B -2.96 0.51 1.73; Si -0.86 1.00 3.30"}, "cell 3": {"from_its_crystal_eV": 2.84, "film's_bonds_changed": {"broken": {"Si–N": 3, "Si–C": 1, "B–N": 1, "N–H": 1}, "made": {"Si–N": 2, "N–H": 1}}, "neighbours_Å": "N 1.97, N 2.10, N 2.13, B 2.19, C 2.35, Si 2.41, Si 2.42", "guest's_Bader_charge_e": 0.44, "cell's_moment_μB": 1.0, "guest's_Hirshfeld_moment_μB": 0.7, "highest_filled_level": {"over_the_film's_valence_edge_eV": 0.77, "share_on_the_guest": 0.29}, "lowest_empty_level": {"over_the_film's_valence_edge_eV": 2.03, "share_on_the_guest": 0.5}, "atoms_within_3.6_Å_of_the_guest_xyz": "N -1.55 -0.04 -1.22; N -1.80 -0.22 1.06; N 1.38 -0.62 -1.50; B 1.81 -1.22 -0.20; C 2.19 -0.14 0.84; B -2.32 0.43 -0.09; Si 0.36 2.30 -0.59; Si 0.40 1.54 1.83; H 0.90 -1.35 -2.02; B 2.27 1.32 0.23; N 1.50 2.50 0.81; B -1.87 -0.20 2.45; Si -1.61 -0.58 -2.78; N 2.03 -2.65 -0.41; N -0.99 2.65 1.92; Si 2.14 -0.68 2.61; B 2.54 -0.29 -2.34; N -0.92 -1.06 3.18; N 0.99 0.60 3.28; N 1.05 2.53 -2.19; N -0.22 -3.32 1.09"}}}, "+1": {"mean_from_its_crystal_eV": {"r²SCAN+rVV10": 1.61}, "mean_from_the_free_atom_eV": {"r²SCAN": -5.87, "r²SCAN+rVV10": -6.35, "PBEsol": -7.11, "HSE06": -5.39, "DD-PBE0": -5.34}, "r²SCAN_lowest_sites": {"cell 1": {"from_its_crystal_eV": 0.01, "charge_correction_in_that_eV": 0.12, "film's_bonds_changed": {"broken": {"Si–N": 4, "B–C": 1}, "made": {"Si–C": 1, "Si–N": 2, "B–N": 1}}, "neighbours_Å": "N 2.02, N 2.02, N 2.10, N 2.29, Si 2.35, N 2.52", "guest's_Bader_charge_e": 1.02, "cell's_moment_μB": 0, "lowest_empty_level": {"over_the_film's_valence_edge_eV": 1.5, "share_on_the_guest": 0.51}, "atoms_within_3.6_Å_of_the_guest_xyz": "N -1.46 1.27 0.56; N 0.41 1.12 -1.62; N 0.64 -1.40 1.43; N 1.10 1.48 1.35; Si -1.53 -1.70 -0.50; Si -0.65 0.05 -2.30; N 2.21 -0.64 -1.02; H 1.29 0.92 2.19; H 1.85 -1.38 -1.61; Si -0.48 2.36 1.52; Si 2.10 0.91 -1.87; B -0.23 -2.47 1.79; N -0.86 -3.13 0.61; Si -2.97 1.79 -0.19; Si 2.19 -1.65 2.15; C -3.29 -1.28 0.17; Si 2.67 2.19 0.79"}, "cell 2": {"from_its_crystal_eV": 2.26, "charge_correction_in_that_eV": 0.25, "film's_bonds_changed": {"broken": {"Si–N": 2, "B–C": 1, "B–N": 2}, "made": {"Si–N": 2, "B–N": 3}}, "neighbours_Å": "B 2.03, N 2.07, N 2.16, N 2.22, N 2.42, Si 2.53", "guest's_Bader_charge_e": 0.81, "cell's_moment_μB": 0.0, "guest's_Hirshfeld_moment_μB": 0.72, "highest_filled_level": {"over_the_film's_valence_edge_eV": 0.09, "share_on_the_guest": 0.63}, "atoms_within_3.6_Å_of_the_guest_xyz": "B -0.03 2.03 0.06; N 0.04 1.60 -1.31; N -0.03 0.01 2.16; N -0.88 -1.96 0.56; N 0.39 -0.89 -2.22; Si 2.29 1.04 0.27; B 1.41 -0.01 2.27; Si 1.01 0.79 -2.45; H -1.73 1.62 -1.58; H -0.50 -1.07 -2.66; Si 0.23 -1.93 2.31; B -0.24 -3.03 -0.24; N 1.22 -2.80 -0.40; N 2.56 0.62 -1.70; N 0.08 3.22 0.83; N 1.87 -1.33 2.44; B 3.06 -0.67 -1.21; N 2.29 1.17 2.21; C 3.38 -0.47 0.27; Si 1.48 -2.35 -2.05; B -2.98 0.51 1.73; Si -0.87 1.01 3.29"}, "cell 3": {"charge_correction_in_that_eV": 0.13, "film's_bonds_changed": {"broken": {"Si–N": 3, "Si–C": 1, "B–N": 1}, "made": {"Si–N": 2}}, "neighbours_Å": "N 1.97, N 2.00, N 2.10, B 2.23, C 2.38, Si 2.45, Si 2.46", "guest's_Bader_charge_e": 0.64, "cell's_moment_μB": 2.0, "guest's_Hirshfeld_moment_μB": 1.19, "highest_filled_level": {"over_the_film's_valence_edge_eV": 0.24, "share_on_the_guest": 0.34}, "lowest_empty_level": {"over_the_film's_valence_edge_eV": 1.2, "share_on_the_guest": 0.34}}}}, "+3": {"mean_from_its_crystal_eV": {"r²SCAN": 4.37, "r²SCAN+rVV10": 4.32, "PBEsol": 4.1}, "mean_from_the_free_atom_eV": {"r²SCAN": -3.14, "r²SCAN+rVV10": -3.64, "PBEsol": -4.69, "HSE06": -3.02, "DD-PBE0": -2.98}, "r²SCAN_lowest_sites": {"cell 1": {"from_its_crystal_eV": 3.16, "charge_correction_in_that_eV": 1.44, "film's_bonds_changed": {"broken": {"Si–N": 3, "B–C": 2}, "made": {"Si–N": 1, "B–N": 2, "C–N": 1}}, "neighbours_Å": "N 2.11, N 2.13, C 2.21, N 2.32, Si 2.51, Si 2.54, N 2.67", "guest's_Bader_charge_e": 0.9, "cell's_moment_μB": 2.0, "guest's_Hirshfeld_moment_μB": 1.46, "lowest_empty_level": {"over_the_film's_valence_edge_eV": -0.3, "share_on_the_guest": 0.52}}, "cell 2": {"from_its_crystal_eV": 5.12, "charge_correction_in_that_eV": 1.72, "film's_bonds_changed": {"broken": {"Si–N": 2, "B–C": 1, "B–N": 2}, "made": {"Si–N": 2, "B–N": 2}}, "neighbours_Å": "N 2.09, B 2.10, N 2.14, N 2.19, N 2.37, Si 2.64", "guest's_Bader_charge_e": 1.1, "cell's_moment_μB": 2.0, "guest's_Hirshfeld_moment_μB": 1.56, "lowest_empty_level": {"over_the_film's_valence_edge_eV": -0.23, "share_on_the_guest": 0.65}, "atoms_within_3.6_Å_of_the_guest_xyz": "N 0.00 1.65 -1.29; B 0.04 2.10 0.04; N -0.04 0.05 2.14; N -0.91 -1.90 0.57; N 0.37 -0.82 -2.19; Si 2.35 1.18 0.30; B 1.40 0.02 2.27; Si 0.96 0.86 -2.49; H -0.55 -1.02 -2.59; H -1.79 1.71 -1.55; N 1.20 -2.71 -0.37; B -0.26 -2.98 -0.22; Si 0.21 -1.90 2.33; N 2.51 0.71 -1.74; N 1.86 -1.29 2.42; B 3.02 -0.58 -1.24; N 0.11 3.24 0.87; C 3.33 -0.39 0.24; N 2.28 1.21 2.20; Si 1.47 -2.30 -2.03; Si -0.91 1.05 3.24; B -3.06 0.52 1.71; N -2.26 1.60 2.26"}, "cell 3": {"from_its_crystal_eV": 4.82, "charge_correction_in_that_eV": 2.05, "film's_bonds_changed": {"broken": {"Si–N": 3, "Si–C": 1, "B–N": 1, "N–H": 1}, "made": {"Si–N": 3, "N–H": 1}}, "neighbours_Å": "N 1.90, N 2.02, N 2.07, C 2.33, N 2.35, B 2.40, Si 2.44", "guest's_Bader_charge_e": 1.13, "cell's_moment_μB": 0, "lowest_empty_level": {"over_the_film's_valence_edge_eV": -0.47, "share_on_the_guest": 0.49}}}}}, "charges_with_no_value": {"+2": "In r²SCAN a hole lies in the film, or in a new bond between its anions, in most or all of the cells.", "+4": "In r²SCAN a hole lies in the film, or in a new bond between its anions, in most or all of the cells."}, "doubts": ["Some of these results are doubtful; see the notes after them."], "notes_on_the_results": {"doubts": ["No lower charge than the stablest was tried.", "At charge 0 in cell 1, the guest binds to or undoes a flaw of the cell's own (C with 3 bonds, N with 4 bonds, Si with 3 bonds, Si with 5 bonds), which may hold some of the charge, and may be rarer in a real film.", "At charge 0 in cell 2, the guest binds to or undoes a flaw of the cell's own (N with 2 bonds), which may hold some of the charge, and may be rarer in a real film.", "At charge 0 in cell 2, the film ends 1.19 eV lower in r²SCAN once the guest is taken out again, and that gain isn't counted.", "At charge 0 in cell 3, the guest binds to or undoes a flaw of the cell's own (B with 4 bonds, N with 4 bonds), which may hold some of the charge, and may be rarer in a real film.", "At charge 0 in cell 3, the film ends 1.11 eV lower in r²SCAN once the guest is taken out again, and that gain isn't counted.", "At charge +1 in cell 1, the guest binds to or undoes a flaw of the cell's own (C with 3 bonds, N with 4 bonds, Si with 3 bonds, Si with 5 bonds), which may hold some of the charge, and may be rarer in a real film.", "At charge +1 in cell 2, in PBEsol, a hole lies in the film, or in a new bond between its anions.", "At charge +1 in cell 2, in r²SCAN, r²SCAN+rVV10, HSE06 and DD-PBE0, much of the spin lies in the film, away from the guest.", "At charge +1 in cell 2, the state in r²SCAN, r²SCAN+rVV10, PBEsol, HSE06 and DD-PBE0 has a moment of about 0 μB, but the structure was found with 2.", "At charge +1 in cell 2, the program questions the state or energy in r²SCAN, r²SCAN+rVV10 and PBEsol (cancelled_moments).", "At charge +1 in cell 2, the guest binds to or undoes a flaw of the cell's own (N with 2 bonds), which may hold some of the charge, and may be rarer in a real film.", "At charge +1 in cell 2, the film ends 1.19 eV lower in r²SCAN once the guest is taken out again, and that gain isn't counted.", "At charge +1 in cell 3, the guest binds to or undoes a flaw of the cell's own (B with 4 bonds), which may hold some of the charge, and may be rarer in a real film.", "At charge +1 in cell 3, a site that was lower only by the film's own settling was passed over.", "At charge +3 in cell 1, the state in PBEsol has a moment of about 0 μB, but the structure was found with 2.", "At charge +3 in cell 1, the guest binds to or undoes a flaw of the cell's own (C with 3 bonds, Si with 3 bonds, Si with 5 bonds), which may hold some of the charge, and may be rarer in a real film.", "At charge +3 in cell 2, the guest binds to or undoes a flaw of the cell's own (N with 2 bonds, N with 4 bonds), which may hold some of the charge, and may be rarer in a real film.", "At charge +3 in cell 2, the film ends 1.15 eV lower in r²SCAN once the guest is taken out again, and that gain isn't counted.", "At charge +3 in cell 3, the guest binds to or undoes a flaw of the cell's own (B with 4 bonds, N with 4 bonds), which may hold some of the charge, and may be rarer in a real film.", "At charge +3 in cell 3, the film ends 0.48 eV lower in r²SCAN once the guest is taken out again, and that gain isn't counted.", "At charge +3, the cells' sites rank quite differently in PBEsol than in r²SCAN, so the mean there is probably too high, and its levels unsure."]}, "run_times": ["the guest's starting places, by geometry alone, 3 runs: 13 to 20 s each on 4 vCPUs (AMD EPYC 9755).", "relaxations with a learned potential, and not DFT, 30 runs (125 atoms): 5 to 28 s each on one shared H100.", "relaxations at each charge, in r²SCAN at the searches' cutoff, in our DFT code, 3 runs (125 atoms): 247 to 292 s each on one H100.", "relaxations at each charge, in r²SCAN at the searches' cutoff, in our DFT code, 7 runs (125 atoms): 311 to 2,614 s each on 4 vCPUs (AMD EPYC 9755).", "relaxations of the film with the guest taken out, in r²SCAN at the searches' cutoff, in our DFT code, 9 runs (124 atoms): 112 to 835 s each on 4 vCPUs (AMD EPYC 9755).", "single points in r²SCAN, with the search for lower states, in our DFT code, 9 runs (124 atoms): 41 to 241 s each on 8 vCPUs (AMD EPYC 9755).", "single points in r²SCAN, then r²SCAN+rVV10, then PBEsol, with the search for lower states, in our DFT code, 15 runs (124 to 125 atoms): 41 to 461 s each on 8 vCPUs (AMD EPYC, AMD EPYC 9755).", "single points in HSE06, then DD-PBE0, with the search for lower states, in our DFT code, 3 runs (124 atoms): 13 to 15 s each on one H200.", "single points in HSE06, then DD-PBE0, with the search for lower states, in our DFT code, 12 runs (125 atoms): 24 to 49 s each on one H100.", "the free atom in r²SCAN, in our DFT code (1 atoms): 25 s on 8 vCPUs (AMD EPYC).", "the free atom in r²SCAN+rVV10, in our DFT code (1 atoms): 38 s on 8 vCPUs (AMD EPYC).", "the free atom in PBEsol, in our DFT code (1 atoms): 18 s on 8 vCPUs (AMD EPYC).", "the free atom in HSE06, in our DFT code (1 atoms): 29 s on 8 vCPUs (AMD EPYC).", "the free atom in DD-PBE0, in our DFT code (1 atoms): 44 s on 8 vCPUs (AMD EPYC 9755).", "the guest's own crystal, relaxed in r²SCAN, in our DFT code (2 atoms): 18 s on 8 vCPUs (AMD EPYC).", "the guest's own crystal, relaxed in r²SCAN+rVV10, in our DFT code (2 atoms): 19 s on 8 vCPUs (AMD EPYC).", "the guest's own crystal, relaxed in PBEsol, in our DFT code (2 atoms): 13 s on 8 vCPUs (AMD EPYC)."]}